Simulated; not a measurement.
{"formula": "Y2Ni2Ga", "space_group": "Cmmm", "property": "optical response and colour of a metal", "method": {"name": "r²SCAN", "program": "dft", "known_error": "In our tests on 21 metals, its reflectance near 633 nm missed the measured one by 4 percentage points in the median, but by 19 to 28 in copper, TiN and AuAl₂, and in an earlier test by 38 in VN."}, "notes": ["The spectrum is that of independent particles, without local fields or spin–orbit coupling. The free electrons' damping isn't calculated, but taken as 0.1 eV. The transitions between bands are smeared by 0.1 eV, and their lifetimes, which would smooth peaks and dips, are left out.", "A reflectance is a flat surface's at normal incidence, and the colour is that of its mirror reflection in daylight. They and ε are means over polarisations. The film is free-standing and has that mean ε, and the sunlight is AM1.5G. The sphere is far smaller than the wavelength, and a value for a range is a mean over photon energy.", "The lowest plasmon is taken as the first energy at which ε₁ rises through zero with an ε₂ under 2, or under 5 if that zero is sharp. The strongest peak of energy loss can lie far higher. Over 8 eV ε₁ often grazes zero, so the plasmon can be many eV wide, and another zero could have counted. Its energy hasn't been tested against measurement."], "caution": "The crystal's structure or ground state is in some doubt; see the notes after the results.", "structure": {"cell": {"a": 3.82, "b": 13.486, "c": 3.675}, "sites": [["Y", "4i", 0, 0.1303, 0], ["Ni", "4j", 0, 0.3038, 0.5], ["Ga", "2c", 0.5, 0, 0.5]], "relaxed_in": "r²SCAN", "starting_structure": "a calculated one from the Alexandria database"}, "values": {"unscreened_plasma_energy_of_free_electrons_eV": 4.5, "least_unscreened_plasma_energy_over_polarisations_eV": 3.03, "polarisation_of_plasmon_and_onset": "along a", "lowest_plasmon_eV": 13.78, "interband_onset_eV": null, "reflectance_percent": {"450 nm": 51, "550 nm": 54, "633 nm": 58, "650 nm": 58}, "permittivity_at_633_nm": {"ε1": -5.7, "ε2": 18}, "interband_ε2": {"0.5 eV": 64, "0.75 eV": 41, "1 eV": 29, "1.25 eV": 24, "1.5 eV": 23, "2 eV": 17, "3 eV": 11, "5 eV": 6.6}, "plasmonic_quality_−ε1/ε2_at_633_nm": 0.32, "colour_CIELAB": {"L*": 79, "a*": 2, "b*": 4, "C*": 4}, "sunlight_absorbed_by_an_opaque_piece_percent": 39, "daylight_through_a_10_nm_film_percent": 28, "width_of_hyperbolic_range_eV": 0.0, "absorption_of_a_small_sphere_in_water_um2_per_um3": {"400 to 700 nm": 19, "700 to 1350 nm": 5.7}, "mean_interband_ε2_from_800_to_2500_nm": 33}, "ground_state": {"method": "r²SCAN", "program": "dft", "energy_above_hull_meV_per_atom": 25, "magnetic_order": "none"}, "notes_on_the_results": {"notes": ["The free electrons' plasma energy is 4.50 eV (5.3 along a, 3.0 along b and 4.8 along c). The plasmon is given for light polarised along a, where the crystal conducts best. With the transitions between bands, the lowest plasmon lies at 13.78 eV, where that polarisation's ε₁ rises through zero and ε₂, with the free electrons' part, is 0.53.", "For light polarised along a, the ε₂ of the transitions between bands is already over 1 at 0.3 eV, the lowest energy that is looked at, so no onset is given. A clear window, in which it stays under 1 just above the plasmon, is looked for only where the plasmon lies under 5 eV.", "At 633 nm, by axis, ε is −3.3 + 16i along a, −1.1 + 16i along b and −13 + 21i along c. Depending on the polarisation, it reflects 54% along a, 52% along b and 68% along c, a contrast of 16 points.", "The absorption of a small sphere of it in water has no strong, clear peak between 0.5 and 5 eV, but rises to 79 μm² per μm³ by 5 eV. The sphere's plasmon needs ε₁ near −3.5 and a small ε₂.", "From 1.33 eV to 1.65 eV, ε₁ is negative for one polarisation and positive for another, and that is the widest of several such stretches. But to count as hyperbolic it has to be larger in size than ε₂ in both, and no such range is 0.05 eV wide. Within that stretch it comes nearest at 1.48 eV, where ε is −10 + 22i along a, −7.2 + 24i along b and 6.9 + 24i along c.", "The remaining notes are on the crystal's structure and ground state.", "The crystal lies 25 meV per atom above another structure of this formula, one from the Materials Project in space group Immm."]}, "run_times": {"this_property": ["r²SCAN single point with independent-particle optics (5 atoms, 672 k-points, 336-point k-mesh for the optics, 86 bands, k·p interpolation between the k-points): 60 s on 4 vCPUs (AMD EPYC)."]}}